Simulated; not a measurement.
{"material": "amorphous Sb₄₅Ge₆Se₄₉", "nominal_atomic_percent": {"Ge": 6.0, "Sb": 45.0, "Se": 49.0}, "how_its_cells_were_made": "A learned potential (a NEP) cooled 6 melts of about 100 atoms (starting temperature 1200 K) at 0.7 K/ps, under 0.3 GPa, and another, PET-MAD, annealed them. VASP, in r²SCAN+rVV10 without spin, then relaxed each glass's atoms and volume at 0 K. The melts were cooled under a load, which was chosen to bring six trial glasses near their measured densities. So fast a quench leaves more disorder than a real glass has, and the composition may really crystallise or unmix.", "cells": 6, "density": {"method": "The volume that VASP's r²SCAN+rVV10 gave after the learned potential's quench.", "known_error": "It was about 4% under the measured density in 32 chalcogenide glasses and films.", "g_per_cm3": 5.33}, "thermal_conductivity": {"method": "Calculated by the harmonic theory of Allen and Feldman, in r²SCAN+rVV10 without spin, by our plane-wave PAW DFT code. That relaxed each cell's atoms again at its volume, to 0.003 eV/Å, and found its force constants by perturbation theory, at 300 eV and Γ. They were interpolated to 4×4×4 wavevectors, with the long-ranged forces of the Born charges. Those forces are left out in cells 2, 3 and 5, where the filled and empty levels at that k-point, which may be a defect's, lie within 0.5 eV, and the levels there are smeared by 0.05 eV. A mode's diffusivity sums its couplings to the others by the heat flux, and we gave that sum's delta function a Gaussian's standard deviation of 0.32 to 0.34 meV, which is four spacings of the lower half of the modes. The modes have Bose–Einstein statistics, and the structure is frozen at every temperature. Anharmonicity, the long free paths of sound waves, any electrons' heat and a film's interfaces are left out.", "known_error": "It usually reads low, and it failed its check on changes. For about 35 chalcogenide glasses and films at room temperature, it gave a median of about 0.75 of the measured value, and 0.6 to 1.15 for eight in ten. Most bulk selenides read about 0.7, as did Ge₂Sb₂Te₅, the best-measured film, while one laboratory's films and two Te-rich glasses mostly read high. It followed the changes among bulk Ge–Ga–Se glasses, but among like tellurides it did worse than assuming none. Other temperatures are unchecked, and many such glasses soften or crystallise below 600 K.", "numerical_tests": "In tests on about ten chalcogenide cells, another k-point moved the value at 300 K by up to 4%, and the recommended 500 eV by about 1% at most. Leaving out the Born charges' forces lowered it by 2 to 6%. VASP's force constants, with our own sum, gave 7% more in one cell. Twice the atoms moved GeSe₂'s by −1 ± 3%.", "cautions": ["Some of these results are doubtful; see the notes after them."], "at_300_k_w_per_m_k": 0.159, "its_standard_error_over_the_cells": 0.002, "by_cell_at_300_k_w_per_m_k": {"1": 0.158, "2": 0.157, "3": 0.164, "4": 0.159, "5": 0.162, "6": 0.151}, "thermal_diffusivity_at_300_k_mm2_per_s": 0.121, "by_temperature_w_per_m_k": {"100 K": 0.145, "150 K": 0.153, "200 K": 0.156, "250 K": 0.158, "300 K": 0.159, "400 K": 0.159, "500 K": 0.16, "600 K": 0.16}, "notes_on_the_results": {"cautions": ["In cell 2, some interpolated modes away from Γ are imaginary, and are left out.", "In cell 2, halving or doubling the Gaussian changes the value at 300 K by 13%.", "In cell 2, halving or doubling the Gaussian changes the value at 100 K by 15%."]}}, "minimum_thermal_conductivity": {"method": "Cahill and Pohl's formula, for comparison, with the speeds of sound from Voigt's averages of VASP's r²SCAN+rVV10 elastic constants. For those a learned potential proposed how the ions follow a strain.", "known_error": "It reads high. For about 35 chalcogenides, the value at 300 K was a median 1.3 times the measured one, and 1.1 to 2.1 for eight in ten. Such cells' Young's moduli average about 14% under the measured ones, so the speeds are probably a little low.", "longitudinal_and_transverse_speeds_km_per_s": [2.3, 1.26], "at_300_k_w_per_m_k": 0.27, "at_high_temperature_w_per_m_k": 0.27}, "thermodynamics": {"method": "Our harmonic sums over the same r²SCAN+rVV10 modes of our DFT code, at constant volume.", "known_error": "They weren't checked against measurements. They leave out anharmonicity, expansion, the glass transition and the configurational entropy.", "heat_capacity_j_per_g_k": {"100 K": 0.196, "150 K": 0.224, "200 K": 0.236, "250 K": 0.243, "300 K": 0.246, "400 K": 0.25, "500 K": 0.252, "600 K": 0.253}, "vibrational_entropy_at_300_k_j_per_k_and_mole_of_atoms": 45.0, "zero_point_energy_mev_per_atom": 21.9}, "vibrations": {"method": "Our sums over the same harmonic r²SCAN+rVV10 modes and Allen–Feldman diffusivities of our DFT code, with the cells pooled. A participation ratio is 1 where all atoms share a mode's energy equally.", "known_error": "They weren't checked against measurements. In four cells of various glasses, VASP's wavenumbers agreed within about 5 cm⁻¹ (root mean square). So small a cell describes the lowest band poorly, and overstates a localised mode's participation ratio.", "columns": ["per cent of the modes", "their mean diffusivity in mm²/s", "per cent of the conductivity at 300 K", "their mean participation ratio at Γ", "per cent of the infrared intensity at Γ, by the Born charges of cells 1, 4 and 6"], "by_wavenumber_per_cm": {"0 to 20": [2.7, 0.511, 11.8, 0.39, 0.8], "20 to 40": [9.7, 0.294, 24.4, 0.49, 2.7], "40 to 60": [12.9, 0.201, 22.2, 0.48, 4.4], "60 to 80": [12.9, 0.146, 16.1, 0.46, 7.0], "80 to 100": [11.3, 0.105, 10.1, 0.4, 7.2], "100 to 120": [6.9, 0.065, 3.8, 0.26, 8.7], "120 to 140": [4.3, 0.032, 1.1, 0.13, 7.7], "140 to 160": [7.4, 0.036, 2.2, 0.16, 11.3], "160 to 180": [8.6, 0.045, 3.1, 0.18, 15.2], "180 to 200": [8.3, 0.041, 2.7, 0.19, 12.1], "200 to 220": [8.9, 0.032, 2.2, 0.17, 9.9], "220 to 240": [2.3, 0.012, 0.2, 0.07, 3.9], "240 to 260": [1.2, 0.004, 0.0, 0.04, 2.6], "260 to 280": [1.4, 0.003, 0.0, 0.03, 2.6], "280 to 300": [0.7, 0.004, 0.0, 0.04, 1.9], "300 to 320": [0.3, 0.004, 0.0, 0.02, 1.9]}}, "dielectric_response": {"method": "Perturbation theory in r²SCAN+rVV10 by our DFT code, on one shifted k-point, with the ions' part from the harmonic modes at Γ. One soft mode can dominate that part in a cell, so these are medians over cells 1, 4 and 6.", "known_error": "These weren't checked against measurements, and defect levels in a quenched cell's gap can inflate them. In 99 chalcogenide cells the electronic constant was a median 6% above that of a method in VASP, and the static one 9%. In cells 1, 4 and 6, the program warned that the k-points may be too few for this response.", "electronic_dielectric_constant": 14.5, "static_dielectric_constant": 31.9, "mean_born_charges_e": {"Ge": 2.42, "Sb": 2.01, "Se": -2.13}}, "run_times": ["r²SCAN+rVV10 relaxation, perturbation theory with a field and Allen–Feldman sums in our DFT code, 3 runs (98 to 102 atoms): 1,038 to 1,271 s each on 16 vCPUs (AMD EPYC).", "r²SCAN+rVV10 relaxation, perturbation theory and Allen–Feldman sums in our DFT code, 3 runs (98 to 102 atoms): 927 to 1,134 s each on 16 vCPUs (AMD EPYC, Intel Xeon)."]}